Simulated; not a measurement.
{"formula": "Mg5AgIn2", "space_group": "Imm2", "property": "Bader charges", "method": {"name": "r²SCAN, with Bader's analysis of the density", "program": "our DFT code", "known_error": "In our tests on over 100 crystals, our DFT code's and VASP's mean charges of an element differed by 0.01 e in the median, and by about 0.3 e at most, in perchlorates, where our DFT code's match a calculation with all the electrons."}, "notes": ["Sites are numbered by element in the order of the structure's list, and are given only where an element's atoms differ by 0.05 e or more.", "A Bader charge is not an oxidation state: in a salt it's usually smaller, and in an alloy it also counts how the atoms share the space.", "Our own script averages the atoms' charges, and gives any maximum of the density on a bond between two like atoms of a non-metal or metalloid to those atoms.", "Electrons between the atoms, as in an electride, count as an atom's unless the density has a maximum there."], "values": {"mean_charges_e": {"Mg": 1.31, "Ag": -2.32, "In": -2.11}, "charges_of_unlike_sites_e": {"Mg1": 1.02, "Mg2": 1.38, "In1": -1.69, "In2": -2.53}, "mean_basin_volumes_Å3": {"Mg": 9.1, "Ag": 40.5, "In": 42.4}}, "structure": {"cell": {"a": 6.359, "b": 7.797, "c": 6.898}, "sites": [["Mg", "2a", 0, 0, 0], ["Mg", "8e", 0.2481, 0.2147, 0.3016], ["Ag", "2a", 0, 0, 0.5838], ["In", "2b", 0, 0.5, 0.0857], ["In", "2b", 0, 0.5, 0.5191]], "relaxed_in": "r²SCAN", "starting_structure": "a calculated one from the Alexandria database"}, "ground_state": {"method": "r²SCAN", "program": "our DFT code", "energy_above_hull_meV_per_atom": 50, "magnetic_order": "none"}, "run_times": {"this_property": ["Our DFT code, r²SCAN single point with Bader charges (8 atoms, 8×8×8 k-mesh): 33 s on 4 vCPUs (AMD EPYC)."]}}